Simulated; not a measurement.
{"material": "amorphous Si₅₇C₄₃ at 2.589 g/cm³", "nominal_atomic_percent": {"C": 43.0, "Si": 57.0}, "how_its_cells_were_made": "Learned potentials (NEPs) cooled 6 melts of about 100 atoms (starting temperature 3400 to 3700 K) at 29 to 520 K/ps, at the stated density. Of several coolings of each, the amorphous one of lowest energy was annealed by the learned potential PET-MAD. The amorphous ones were 6 from the NEP fitted to PBEsol. VASP, in r²SCAN+rVV10 without spin, then relaxed each glass's atoms at 0 K. Springs hindered gas molecules from forming while it was hot. The density is an input. So fast a quench leaves far more dangling bonds than a real film has, and the composition may really crystallise or unmix.", "cell": "Number 2 of 6. One cell's values scatter about the glass's.", "atoms_in_the_cell": {"C": 43, "Si": 57}, "structure": {"method": "A learned potential's quench, last relaxed in r²SCAN+rVV10 by our DFT code.", "cubic_cell_side_angstrom": 11.074, "positions_angstrom": {"C": [[7.57, 8.87, 8.81], [8.31, 3.59, 10.75], [8.48, 6.75, 10.92], [9.52, 0.14, 4.48], [5.28, 10.94, 9.01], [8.21, 4.9, 5.54], [0.78, 11.01, 10.56], [5.67, 1.79, 0.04], [3.1, 2.1, 9.35], [11.07, 4.59, 6.57], [4.48, 1.22, 6.02], [1.27, 7.54, 6.7], [4.49, 1.82, 2.76], [6.26, 4.46, 1.9], [2.18, 10.65, 7.81], [4.05, 5.18, 9.45], [6.94, 7.24, 3.77], [9.5, 7.01, 7.54], [0.72, 6.27, 9.84], [10.61, 0.64, 1.74], [3.51, 10.47, 10.79], [3.5, 8.09, 8.74], [3.25, 7.54, 0.71], [2.38, 10.36, 2.37], [8.65, 0.69, 10.2], [0.15, 8.35, 1.38], [8.64, 9.37, 2.47], [2.43, 7.64, 3.76], [8.92, 4.74, 2.51], [3.22, 3.8, 0.84], [8.36, 9.06, 5.73], [0.9, 4.6, 9.74], [9.23, 2.91, 7.94], [7.64, 1.49, 2.1], [10.27, 7.16, 4.36], [5.53, 9.1, 6.45], [7.01, 5.55, 8.49], [5.56, 9.97, 1.57], [6.44, 10.62, 4.14], [0.9, 5.7, 1.92], [7.45, 0.48, 7.08], [9.96, 10.24, 8.33], [6.04, 2.94, 8.3]], "Si": [[5.31, 10.93, 10.96], [6.91, 3.51, 5.08], [5.01, 1.8, 9.36], [2.69, 1.22, 2.09], [4.01, 8.14, 6.91], [10.83, 6.57, 6.24], [0.72, 10.22, 1.32], [1.25, 6.99, 0.51], [10.36, 3.5, 10.86], [7.92, 10.83, 5.4], [7.57, 3.32, 2.83], [0.6, 7.22, 3.03], [1.23, 3.05, 6.15], [10.7, 4.29, 1.93], [6.87, 7.92, 5.63], [2.78, 3.95, 10.08], [2.74, 9.55, 4.06], [5.65, 5.91, 3.2], [8.82, 9.88, 9.92], [0.45, 2.07, 2.7], [3.62, 9.43, 1.19], [9.0, 8.81, 7.48], [2.7, 1.44, 7.5], [0.68, 10.07, 8.92], [2.01, 9.37, 6.32], [8.65, 6.03, 3.95], [3.62, 6.8, 2.44], [10.65, 4.26, 8.38], [6.23, 1.89, 6.74], [2.53, 4.78, 2.2], [9.05, 0.23, 2.64], [4.31, 2.45, 4.54], [3.62, 9.98, 9.03], [10.53, 1.77, 4.83], [4.92, 4.86, 5.38], [4.28, 6.95, 10.08], [9.33, 8.42, 0.83], [5.96, 0.56, 2.62], [6.96, 7.18, 9.68], [2.68, 4.25, 4.64], [9.85, 6.29, 9.33], [4.89, 3.12, 1.3], [4.87, 10.43, 5.19], [2.44, 0.88, 10.76], [8.91, 0.94, 8.28], [6.83, 9.11, 2.88], [7.83, 6.17, 6.94], [5.32, 4.71, 8.27], [7.57, 1.86, 0.2], [10.42, 1.09, 10.99], [7.74, 3.75, 8.93], [7.93, 5.05, 0.85], [1.55, 7.65, 8.62], [9.48, 9.02, 4.26], [2.66, 6.84, 5.5], [6.45, 10.09, 7.89], [9.52, 3.59, 6.11]]}}, "density": {"method": "It's an input.", "g_per_cm3": 2.59}, "pressure": {"method": "The static pressure at that density, in r²SCAN+rVV10 by our DFT code.", "known_error": "It was within 1.5 GPa of VASP's in 19 films. It depends on the quench, and isn't a prediction of a deposited film's stress.", "caution": "Some of these results are doubtful; see the notes after them.", "gpa": -13.1, "notes_on_the_results": {"caution": ["At this density the quenched network is strongly stretched, so the values below aren't those of a film that is free of stress."]}}, "thermal_conductivity": {"method": "Calculated by the harmonic theory of Allen and Feldman, in r²SCAN+rVV10 without spin, by our plane-wave PAW DFT code. That relaxed the cell's atoms again at its volume, to 0.003 eV/Å, and found its force constants by perturbation theory, at 500 eV and the k-point (¼, ¼, ¼). They were interpolated to 4×4×4 wavevectors, with the long-ranged forces of the Born charges. A mode's diffusivity sums its couplings to the others by the heat flux, and we gave that sum's delta function a Gaussian's standard deviation of 1.5 meV, which is four spacings of the lower half of the modes. The modes have Bose–Einstein statistics, and the structure is frozen at every temperature. Anharmonicity, the long free paths of sound waves, any electrons' heat and a film's interfaces are left out.", "known_error": "It failed its check, and can read far too low. For 17 films of silicon nitride, silicon and carbon at room temperature, it gave a median 0.7 of the measured value, and 0.4 to 1.0 for eight in ten. It told them apart no better than one constant does. Hydrogenated silicon came out at a third of the measured value, and a bulk diamond-like carbon at under a tenth. Three carbon films read 0.8 to 1.5 at room temperature, and 0.4 to 0.9 at 100 K.", "cautions": ["Some of these results are doubtful; see the notes after them."], "at_300_k_w_per_m_k": 1.17, "along_x_y_and_z_at_300_k_w_per_m_k": [1.07, 1.18, 1.26], "by_temperature_w_per_m_k": {"100 K": 0.515, "150 K": 0.787, "200 K": 0.97, "250 K": 1.09, "300 K": 1.17, "400 K": 1.27, "500 K": 1.32, "600 K": 1.35}, "notes_on_the_results": {"cautions": ["In this cell, halving or doubling the Gaussian changes the value at 300 K by 12%.", "In this cell, halving or doubling the Gaussian changes the value at 100 K by 25%."]}}, "dielectric_response": {"method": "Perturbation theory in r²SCAN+rVV10 by our DFT code, on a shifted 2×2×2 mesh, with the ions' part from the harmonic modes at Γ. One soft mode can dominate that part in a cell.", "known_error": "These weren't checked against measurements, and defect levels in a quenched cell's gap can inflate them. In 16 cells the electronic constant was a median 7% above that of a method in VASP, and the static one 11%.", "electronic_dielectric_constant": 10.9, "static_dielectric_constant": 15.5, "mean_born_charges_e": {"C": -2.78, "Si": 2.09}}, "run_times": ["r²SCAN+rVV10 relaxation, perturbation theory with a field and Allen–Feldman sums in our DFT code (100 atoms): 587 s on 16 vCPUs (AMD EPYC)."]}